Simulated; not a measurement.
{"material": "Ni₃Ga₇ with Co on 1 of 6 Ni sites and Sn on 7 of 14 Ga sites", "family": "alloyed compounds of solder joints and wire bonds", "design": {"compound": "Ni3Ga7", "pad_additive": "Co", "pad_percent": 10, "solder_additive": "Sn", "solder_percent": 50}, "formula": "Ni5CoGa7Sn7", "started_from": "a structure of the plain compound from a list of calculated crystals, which a learned potential may have relaxed", "space_group_of_that_start": "Im-3m", "method": "r²SCAN, at 0 K, with the cell and atoms relaxed and without spin–orbit coupling", "check_against_measurements": {"summary": "For plain compounds the change of volume passed its check against diffraction, where differences between two missed by 1.6 percentage points (root mean square, 106 crystals), or 2.1 for those of Fe and Co (19). So did an additive's effect on it in alloys without Fe or Co, missing by 0.8 in 10 series. The heat was compared with calorimetry on 52 crystals, and on 11 additions, whose effects it missed by 3.7 kJ for each mole of atoms, against a bar of 2.5, and the energy above rivals is unchecked.", "properties": {"change of volume": {"bar": "missed, with an error in an additive's effect of 1.01 percentage points in alloys with Fe or Co, the only ones that missed, against a bar of 1 and 1.7 for predicting no change", "least_change_taken_as_resolved": "2.2 percentage points"}, "heat of reaction": {"bar": "missed, with an error in a change of 11 kJ for each mole of atoms, against a bar of 8 and 27 for predicting no change", "least_change_taken_as_resolved": "11.1 kJ/mol of atoms"}}}, "warnings": "The compound is in the lowest of the ordered structures that were tried, which isn't always the one that is known, and it may form only when hot or under pressure. Most measured compounds of Cu, Ni, Fe and Co give out more heat than is calculated, so a positive heat needn't mean that one doesn't form. The rivals are the elements and a list of binary compounds, calculated in the same way, with no solid solutions or ternary compounds. Phonons aren't tested.", "volume_change_on_forming_from_the_solid_elements_percent": -12.11, "heat_of_formation_kJ_per_mole_of_atoms": -14.08, "energy_above_its_rivals_kJ_per_mole_of_atoms": 11.07, "rivals_lowest_mixture_by_shares_of_the_atoms": {"Sn": 0.283, "CoGa": 0.1, "Ni2Ga3": 0.5, "Ni3Sn4": 0.117}, "largest_move_of_an_atom_on_relaxing_angstrom": 0.2, "largest_strain_of_the_cells_shape_percent": 1.4, "passes_the_test_of_stability": false, "test_of_stability": "On relaxing, no atom moves by over 0.6 Å and the cell's shape strains by at most 12%. The crystal also lies at most 5 kJ for each mole of atoms above its rivals, or, if the compound without additives already lies above its own rivals, at most 5 kJ more than that.", "volume_cubic_angstrom_per_atom": 17.16, "density_g_per_cm3": 8.087, "structure_before_relaxing": {"cell_angstrom": [[7.6229, 0.0, 0.0], [-2.541, 7.1869, 0.0], [-2.541, -3.5935, 6.224]], "symbols": ["Ga", "Ga", "Sn", "Ga", "Sn", "Sn", "Ga", "Ga", "Ga", "Sn", "Sn", "Ga", "Sn", "Sn", "Ni", "Ni", "Ni", "Co", "Ni", "Ni"], "fractional_positions": [[0.5, 0.25, 0.75], [0.75, 0.25, 0.5], [0.25, 0.75, 0.5], [0.25, 0.5, 0.75], [0.75, 0.5, 0.25], [0.5, 0.75, 0.25], [-0.0, 0.32241, -0.0], [-0.0, -0.0, 0.67759], [0.67759, 0.0, -0.0], [0.32241, 0.32241, 0.32241], [0.32241, 0.0, 0.0], [0.67759, 0.67759, 0.67759], [0.0, 0.0, 0.32241], [0.0, 0.67759, 0.0], [-0.0, 0.34926, 0.34926], [0.34926, 0.34926, 0.0], [0.65074, 0.65074, 0.0], [0.34926, 0.0, 0.34926], [0.65074, 0.0, 0.65074], [-0.0, 0.65074, 0.65074]]}, "structure_after_relaxing": {"cell_angstrom": [[7.7411, 0.0086, -0.0328], [-2.572, 7.1759, 0.0127], [-2.6104, -3.5909, 6.1861]], "symbols": ["Ga", "Ga", "Sn", "Ga", "Sn", "Sn", "Ga", "Ga", "Ga", "Sn", "Sn", "Ga", "Sn", "Sn", "Ni", "Ni", "Ni", "Co", "Ni", "Ni"], "fractional_positions": [[0.49383, 0.26223, 0.73103], [0.75064, 0.25985, 0.51896], [0.26455, 0.76192, 0.52143], [0.2263, 0.47375, 0.73614], [0.7396, 0.47897, 0.23273], [0.50322, 0.76192, 0.24288], [-0.00454, 0.30452, -0.00662], [-0.01069, -0.00214, 0.68705], [0.68845, 0.00022, -0.0074], [0.34083, 0.34751, 0.34148], [0.33945, 0.00085, -0.00393], [0.69187, 0.69824, 0.68946], [-0.00077, 0.00093, 0.3427], [-0.00568, 0.65426, -0.00356], [-0.0014, 0.34507, 0.34866], [0.33665, 0.34531, -0.01532], [0.64174, 0.64577, -0.01636], [0.3532, 0.0089, 0.35517], [0.66169, 0.00879, 0.65782], [-0.00897, 0.64313, 0.64766]]}, "additives_sites": "One ordered arrangement, the lowest that the learned potential PET-MAD found on relaxing candidates. It also gave the starting volume.", "run_times": ["search of arrangements with the learned potential PET-MAD (20 atoms): 104 s on 16 vCPUs (AMD EPYC).", "r²SCAN relaxation of the cell, 2 runs (20 atoms): 1,574 to 2,389 s each on 16 vCPUs (AMD EPYC, Intel Xeon).", "r²SCAN bands in the DFT code (20 atoms): 159 s on 16 vCPUs (AMD EPYC)."]}